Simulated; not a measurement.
{"formula": "PON", "space_group": "Cc", "property": "spin–orbit splittings at the band edges", "method": {"name": "r²SCAN with spin–orbit coupling", "program": "dft", "known_error": "In our tests on 11 semiconductors with no atom heavier than tellurium, r²SCAN's split-off energies were typically 5% under the measured ones (in Carrier and Wei, arXiv:cond-mat/0403409), while its gaps are usually too narrow, and its spin splittings have had only one test against measurement (Sakano et al., arXiv:1205.3005)."}, "notes": ["The bands, and so the gap, were made self-consistent with spin–orbit coupling, with no atom moved.", "Coordinates of k are in the reciprocal axes of the conventional cell.", "The remaining notes are on the crystal's structure and ground state.", "The gap in r²SCAN is typically 20 to 30% too narrow, by our tests."], "structure": {"cell": {"a": 13.278, "b": 4.577, "c": 8.501, "beta": 128.21}, "sites": [["P", "4a", 0, 0.0383, 0], ["P", "4a", 0.1534, 0.2452, 0.8915], ["P", "4a", 0.3338, 0.2584, 0.6111], ["O", "4a", 0.2167, 0.4373, 0.4308], ["O", "4a", 0.2819, 0.0626, 0.0658], ["O", "4a", 0.4344, 0.2528, 0.5719], ["N", "4a", 0.0579, 0.2682, 0.9378], ["N", "4a", 0.1079, 0.1516, 0.6826], ["N", "4a", 0.3826, 0.3541, 0.8199]], "relaxed_in": "r²SCAN", "starting_structure": "a calculated one from the Alexandria database"}, "values": {"r²SCAN_gap_without_the_coupling_eV": 5.33, "r²SCAN_gap_with_the_coupling_eV": 5.33, "valence_top_at": "near k = (1, 0.4, 0)", "conduction_bottom_at": "Γ", "valence_spin_splitting_meV": 2, "conduction_spin_splitting_meV": 0, "conduction_spin_splitting_coefficient_α_eV_Å": "under 0.05"}, "ground_state": {"method": "r²SCAN", "program": "dft", "energy_above_hull_meV_per_atom": 55, "magnetic_order": "none"}, "notes_on_the_results": {"notes": ["Without the coupling, neither edge is a threefold level that lies clear of the other bands, so no split-off energy is given.", "Spins at the valence edge: the band's two branches lie 1.7 meV apart. The edge is a valley away from the k-points at which time reversal makes them meet, so it has no linear coefficient.", "Spins at the conduction edge: the band's two branches lie within 1 meV of each other. Near Γ they have no splitting that is linear in k, or one with a coefficient under 0.05 eV Å. The fit gives about 0.005, which is too small to be resolved here.", "The remaining notes are on the crystal's structure and ground state.", "The crystal lies 55 meV per atom above another structure of this formula, one from the Materials Project in space group I2_12_12_1."]}, "run_times": {"this_property": ["r²SCAN+SOC single point with band energies (18 atoms, 45 k-points, with a search for the band edges over many further k-points): 37 s on 16 vCPUs (AMD EPYC)."]}}